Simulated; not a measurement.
{"formula": "Bi2O2Se", "space_group": "I4/mmm", "property": "the gap and the moments in HISS, a hybrid with two range separations", "method": {"name": "a middle-range hybrid, starting from the crystal as relaxed in r²SCAN", "program": "dft", "run_in": "HISS", "in_general": "HISS has exact exchange only at middle range (Lucero et al., 2012). Spin–orbit coupling and zero-point motion are left out. Allowing for those, in our tests it usually beat HSE06 in main-group semiconductors above 1.5 eV (tetrahedral ones mostly within 0.3), copper and silver halides, and wide-gap ionic crystals, though there it stays too narrow. Narrower gaps were too wide, and transition-metal oxides' by up to 3 eV. The DFT code gives the levels and the moments, and our own scripts find the band edges among them.", "caveats": ["Spin–orbit coupling, which is left out, may narrow or close this gap. In our tests on 266 insulators with bismuth, pooled over methods from PBE and r²SCAN to hybrids and G₀W₀, it took 0.45 eV off the gap in the median, and up to 1.7.", "The authors of HISS fitted its three parameters partly to the band gaps of a small set of solids, and this crystal may have been among them."]}, "notes": ["The DFT code calculated the crystal as relaxed in r²SCAN, with no atom moved, in HISS, which has exact exchange only at middle range, on PBE: at most 36%, where two electrons are 0.8 Å apart, and none where they meet or are far apart."], "structure": {"cell": {"a": 3.893, "c": 12.287}, "sites": [["Bi", "4e", 0, 0, 0.3524], ["O", "4d", 0, 0.5, 0.25], ["Se", "2a", 0, 0, 0]], "relaxed_in": "r²SCAN", "starting_structure": "a calculated one from the Materials Project"}, "values": {"band_gap_by_HISS_in_eV": 1.44, "excess_of_the_least_direct_gap_over_the_band_gap_by_HISS_in_eV": 1.06}, "notes_on_the_results": {"notes": ["Band gap (HISS): 1.44 eV, indirect, from the zone-boundary point k = (0.5, 0, 0.5) to Γ. The least direct gap is 2.50 eV, at Γ. Spin–orbit coupling, which is left out, may narrow or close this gap. In our tests on 266 insulators with bismuth, pooled over methods from PBE and r²SCAN to hybrids and G₀W₀, it took 0.45 eV off the gap in the median, and up to 1.7. r²SCAN's own gap is 0.84 eV, and its least direct gap is 1.79 eV. Here k is in the reciprocal axes of the conventional cell."]}, "run_times": {"this_calculation": ["HISS single point with band energies (5 atoms, 147 k-points, bands at 4 k-points): 39 s on 16 vCPUs (AMD EPYC)."]}}